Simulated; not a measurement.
{"formula": "BaSnSi3O9", "space_group": "P-6c2", "property": "vacancy", "of": {"defect": "Si vacancy", "charge": 0}, "method": {"name": "r²SCAN supercell, relaxed in a fixed cell", "program": "dft", "known_error": "In 25 pure metals the vacancy's energy was 0.3 eV from the measured one on average and up to 1.1 eV off, and five vacancies other than O's in compounds with a gap were 0.2 to 1.1 eV too low; no alloy or metallic compound was checked, and of magnetic compounds only two oxides, whose O vacancies were 0.3 and 0.9 eV too high."}, "notes": ["Those differ slightly, which adds to the error of any difference between the runs, and can by itself fail a check.", "It is in a supercell of 84 atoms that repeats every 11.7 Å.", "In the compound the chemical potential of Si is at most its element's, and wherever it is lower, the vacancy costs less by as much.", "Only the neutral defect was calculated, though in a crystal with a gap a charged one may cost less.", "The values leave out spin–orbit coupling.", "The remaining notes are on the crystal's structure and ground state.", "The gap in r²SCAN is typically 20 to 30% too narrow, by our tests."], "caution": "Some of these results are doubtful; see the notes after them.", "structure": {"cell": {"a": 6.753, "c": 9.888}, "sites": [["Ba", "2a", 0, 0, 0], ["Sn", "2c", "1/3", "2/3", 0], ["Si", "6k", 0.4479, 0.0503, 0.25], ["O", "6k", 0.4173, 0.2774, 0.25], ["O", "12l", 0.0873, 0.41, 0.1144]], "relaxed_in": "r²SCAN", "starting_structure": "a measured one from the Crystallography Open Database"}, "values": {"formation_energy_with_its_atom_put_in_its_element_eV": 13.17, "the_same_with_no_atom_moved_eV": 16.15, "element_as": "Si (space group Fd-3m)", "change_of_net_moment_muB": 2.0}, "ground_state": {"method": "r²SCAN", "program": "dft", "energy_above_hull_meV_per_atom": 0, "magnetic_order": "none"}, "notes_on_the_results": {"notes": ["Relaxing moves the nearest atoms: 4 O by between 1.00 Å inwards and 0.82 Å outwards. That counts only the distance from the site, and the whole move is up to 1.58 Å. The distances that shorten by 0.4 Å or more, to under 3.6 Å, are 1 O–O from 2.68 to 1.25 Å, 2 Ba–O from 3.50 to 2.67 Å, 1 Ba–O from 3.50 to 2.84 Å, 2 Ba–Si from 3.79 to 3.38 Å, 1 Ba–O from 3.50 to 3.05 Å, 1 Ba–O from 4.57 to 3.59 Å and 10 more, which may include new bonds. One further O atom moves by 0.7 Å.", "The crystal's gap in r²SCAN is 4.66 eV, and the vacancy leaves 5.0 electrons in it, about 0.5 eV above the valence band, and 2.0 empty states in it, about 2.1 eV above the valence band. Further empty levels lie down to about 0.2 eV under the conduction band, and further filled levels lie up to about 0.3 eV above the valence band.", "Many real oxides, nitrides and halides trap a hole on one or two anions beside a cation's vacancy, and a functional without exact exchange tends to spread it. So such a vacancy's empty levels may lie much deeper in the gap, and nothing here shows that it is a shallow acceptor.", "A learned potential (PET-OMat) gave DFT its first guess. It also pushed the atoms around this vacancy to look for other minima, and the lowest that it reached in that way led DFT to a higher form. Nine further starting structures for DFT had a new bond or two between the vacancy's anions, or one anion moved into the empty site. Those gave no clearly lower form. Each guess in which two O had paired was also relaxed with spin on them from its first step. That gave the lowest form. Such a search can miss a still lower form. Also relaxed: the same site from a pushed guess, 0.22 eV higher (its largest move is O's 1.91 Å, its shortest new contact is O–O at 1.38 Å and its highest filled level lies about 1.0 eV above the valence band); the same site from a starting structure with bonded anions, 0.30 eV higher (its largest move is O's 1.72 Å, its shortest new contact is O–O at 1.43 Å and its highest filled level lies about 1.2 eV above the valence band); the same site from a starting structure with an anion in the empty site, 0.57 eV higher (its largest move is O's 1.57 Å, its shortest new contact is O–O at 1.43 Å and its highest filled level lies about 1.5 eV above the valence band); the same site from a starting structure with bonded anions, 1.22 eV higher; the same site from a starting structure with an anion in the empty site, 1.50 eV higher; the same site from a starting structure with bonded anions, 2.05 eV higher. Part of that comparison is only on the relaxation's coarser k-points."]}, "run_times": {"this_property": ["The learned potential PET-OMat, relaxations of a supercell with a vacancy (83 atoms, 1 defect position): 3.3 min on 16 vCPUs (AMD EPYC).", "r²SCAN relaxation in a fixed cell, 11 runs (9 k-points): from 86 s (83 atoms, 13 steps) to 9.0 min (83 atoms, spin-polarised, 12 steps) on 16 vCPUs, summing to 30 min.", "r²SCAN single point, 19 runs (83 atoms): from 31 s (9 k-points) to 84 s (16 k-points, spin-polarised) on 16 vCPUs, summing to 16 min.", "r²SCAN single point, 5 runs: from 16 s (28 atoms, 3×3×3 k-mesh) to 15 min (83 atoms, 9 k-points, spin-polarised) on 4 vCPUs, summing to 26 min.", "r²SCAN relaxation in a fixed cell, 3 runs (83 atoms, 9 k-points): from 63 s (10 steps) to 84 s (18 steps) on 16 vCPUs (AMD EPYC), summing to 3.5 min.", "r²SCAN single point, 6 runs (83 atoms, 9 k-points, spin-polarised): 39 to 46 s each on 16 vCPUs (AMD EPYC), summing to 4.3 min.", "r²SCAN single point (83 atoms, 9 k-points, spin-polarised): 12 min on 4 vCPUs (Intel Xeon).", "Together these used 18 vCPU-hours.", "Its runs, timed or not, include those on the perfect crystal, but not any shared ones behind its element's energy."]}}